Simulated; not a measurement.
{"formula": "Sc4AgGa2Al", "space_group": "R-3m", "property": "relaxed structure and formation energy", "method": {"name": "r²SCAN", "program": "dft", "known_error": "On alloys and other crystals with few anions or none in our tests, it missed measured formation enthalpies by 0.05 eV per atom and volumes by 1.5% on average. Its competing phases and elements may have used any of our builds. Put on one zero, their energies agreed within 0.13 meV per atom in nine of ten, but about one magnetic run in fifty ended in another state."}, "notes": ["A learned potential took the relaxation's first steps, and DFT finished it. No distortion of lower symmetry was looked for, except any that an order of spins or orbitals brings, so the crystal may be unstable against one.", "The hull is built from a list of measured and predicted phases of these elements, in the same method. Most of those were relaxed by a learned potential and then loosely by DFT, which in a few left the potential's cell as it was.", "In our tests the cohesive energies of 22 transition metals missed by 0.4 eV per atom on average, and a compound carries its elements' errors in proportion.", "The states at the Fermi level are averaged over about 0.1 eV.", "A label such as Sc1 counts that element's sites, in the structure's order.", "The formation energy is relative to hcp Sc (ferromagnetic in r²SCAN, unlike the real metal; the moments lower that metal by about 40 meV per Sc atom), fcc Ag, α-Ga and fcc Al.", "Our list of phases has no other structure of this formula, so none was compared."], "values": {"formation_energy_eV_per_atom": -0.505, "energy_above_hull_meV_per_atom": 52, "cohesive_energy_eV_per_atom": 4.04, "band_gap_eV": 0.0, "states_at_fermi_level_per_eV_per_atom": 0.7, "unenhanced_sommerfeld_coefficient_mJ_per_K2_per_mol_of_atoms": 1.66, "density_g_per_cm3": 4.91, "volume_Å3_per_atom": 19.2, "magnetic_order": "none", "dimensions_of_bonding": 3, "is_polar": false, "nearest_neighbours_Å": {"Sc–Ga": 2.89, "Sc–Ag": 2.92, "Sc–Al": 2.92}, "neighbours": {"Sc1": "1 Ag at 2.92 Å, 3 Al at 2.92 Å, 4 Ga (3 at 2.93 and 1 at 2.97 Å) and 6 Sc (3 at 3.37 and 3 at 3.38 Å)", "Sc2": "4 Ga (1 at 2.89 and 3 at 2.91 Å), 3 Ag at 2.92 Å, 1 Al at 2.93 Å and 6 Sc at 3.37 Å", "Ag": "8 Sc at 2.92 Å and 6 Ga at 3.35 Å", "Ga": "8 Sc at 2.89 to 2.97 Å and 3 Ag at 3.35 Å", "Al": "8 Sc (6 at 2.92 and 2 at 2.93 Å) [cube]"}, "shortest_distances_of_other_pairs_Å": {"Ga–Al": 3.39}, "lowest_mixture_of_other_formulas": [{"formula": "Sc3Ga2", "space_group": "I4/mcm", "share_of_atoms": 0.625, "formation_energy_eV_per_atom": -0.643, "structure_is_from": "the Materials Project"}, {"formula": "Sc2AgAl3", "space_group": "P6_3/mmc", "share_of_atoms": 0.25, "formation_energy_eV_per_atom": -0.475, "structure_is_from": "our own calculations"}, {"formula": "ScAg2", "space_group": "I4/mmm", "share_of_atoms": 0.125, "formation_energy_eV_per_atom": -0.292, "structure_is_from": "the Materials Project"}], "energy_above_that_mixture_meV_per_atom": 52}, "structure": {"cell": {"a": 4.765, "c": 23.43}, "sites": [["Sc", "6c", 0, 0, 0.1246], ["Sc", "6c", 0, 0, 0.375], ["Ag", "3a", 0, 0, 0], ["Ga", "6c", 0, 0, 0.2515], ["Al", "3b", 0, 0, 0.5]], "relaxed_in": "r²SCAN", "before_relaxation": {"source": "a calculated one from the Alexandria database", "space_group": "R-3m", "cell": {"a": 4.788, "c": 23.51}, "sites": [["Sc", "6c", 0, 0, 0.125], ["Sc", "6c", 0, 0, 0.3754], ["Ag", "3a", 0, 0, 0], ["Ga", "6c", 0, 0, 0.2516], ["Al", "3b", 0, 0, 0.5]]}}, "notes_on_the_results": {"notes": ["No lower state came from starting with parallel or opposed spins. The first, coarse run had moments, which died in the relaxation."]}, "run_times": {"relaxation_and_ground_state": ["The learned potential PET-MAD, first guess at the structure, which DFT may not use (8 atoms): 14 s on 4 vCPUs (AMD EPYC).", "r²SCAN single point, 11 runs: from 8 s (8 atoms, 242 k-points, light settings) to 25 s (16 atoms, 121 k-points, spin-polarised, light settings) on 4 vCPUs (AMD EPYC), summing to 2.7 min.", "r²SCAN relaxation, 2 runs (8 atoms, 256 k-points, spin-polarised, 4 steps): 14 to 15 s each on 16 vCPUs (AMD EPYC).", "r²SCAN single point with band energies (8 atoms, 256 k-points, bands at 154 k-points): 16 s on 4 vCPUs (AMD EPYC).", "Together these used 21 vCPU-minutes."]}}